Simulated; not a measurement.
{"formula": "KHfSe2F", "space_group": "P2_1/m", "property": "relaxed structure and formation energy", "method": {"name": "r²SCAN+rVV10", "program": "dft"}, "notes": ["A learned potential took the relaxation's first steps, and DFT finished it. No distortion of lower symmetry was looked for, except any that an order of spins or orbitals brings, so the crystal may be unstable against one.", "The values with spin–orbit coupling rest on a further run, with no atom moved. All the others leave it out.", "The hull is built from a list of measured and predicted phases of these elements, in the same method. Most of those were relaxed by a learned potential and then loosely by DFT, which in a few left the potential's cell as it was.", "In our tests the cohesive energies of 22 transition metals missed by 0.4 eV per atom on average, and a compound carries its elements' errors in proportion.", "A label such as Se1 counts that element's sites, in the structure's order.", "The formation energy is relative to bcc K, hcp Hf, trigonal Se and F₂ molecules.", "Our list of phases has no other structure of this formula, so none was compared.", "The gap in r²SCAN+rVV10 is typically 20 to 30% too narrow, by our tests."], "values": {"formation_energy_eV_per_atom": -2.25, "energy_above_hull_meV_per_atom": 0, "cohesive_energy_eV_per_atom": 5.03, "band_gap_eV": 1.64, "gap_is_direct": true, "least_direct_gap_eV": 1.64, "density_g_per_cm3": 5.35, "volume_Å3_per_atom": 24.48, "magnetic_order": "none", "formation_energy_with_spin_orbit_eV_per_atom": -2.248, "band_gap_with_spin_orbit_eV": 1.57, "least_direct_gap_with_spin_orbit_eV": 1.57, "dimensions_of_bonding": 3, "is_polar": false, "nearest_neighbours_Å": {"Hf–F": 1.97, "K–F": 2.57, "Hf–Se": 2.62}, "neighbours": {"K": "2 F at 2.57 Å (97° apart) and 5 Se (3 at 3.36 and 2 at 3.38 Å) [1 more Se at 3.97 Å]", "Hf": "1 F at 1.97 Å and 5 Se (2 at 2.62 and 3 at 2.73 Å) [HfFSe₅ octahedron, angles 86 to 94°]", "Se1": "2 Hf at 2.62 Å (94° apart) and 3 K at 3.36 Å", "Se2": "3 Hf at 2.73 Å and 2 K at 3.38 Å", "F": "1 Hf at 1.97 Å and 2 K at 2.57 Å"}, "shortest_distances_of_other_pairs_Å": {"K–K": 3.84, "Hf–Hf": 3.84}, "lowest_mixture_of_other_formulas": [{"formula": "K2HfSe3", "space_group": "C2/m", "share_of_atoms": 0.4, "formation_energy_eV_per_atom": -1.57, "structure_is_from": "OQMD"}, {"formula": "HfSe2", "space_group": "P-3m1", "share_of_atoms": 0.3, "formation_energy_eV_per_atom": -1.545, "structure_is_from": "the Materials Project"}, {"formula": "K2HfF6", "space_group": "C2/c", "share_of_atoms": 0.3, "formation_energy_eV_per_atom": -3.756, "structure_is_from": "the Materials Project"}], "energy_above_that_mixture_meV_per_atom": -31}, "structure": {"cell": {"a": 7.531, "b": 3.839, "c": 8.899, "beta": 107.91}, "sites": [["K", "2e", 0.1899, 0.25, 0.3023], ["Hf", "2e", 0.3234, 0.25, 0.8206], ["Se", "2e", 0.655, 0.25, 0.3732], ["Se", "2e", 0.6987, 0.25, 0.9681], ["F", "2e", 0.0479, 0.25, 0.752]], "relaxed_in": "r²SCAN+rVV10", "before_relaxation": {"source": "a guess, made by putting other elements into another crystal's structure, and relaxing or resizing it with learned potentials", "space_group": "P2_1/m", "cell": {"a": 7.656, "b": 3.844, "c": 8.977, "beta": 107.94}, "sites": [["K", "2e", 0.1913, 0.25, 0.3019], ["Hf", "2e", 0.3208, 0.25, 0.8205], ["Se", "2e", 0.6568, 0.25, 0.3723], ["Se", "2e", 0.6922, 0.25, 0.9666], ["F", "2e", 0.049, 0.25, 0.7567]]}}, "notes_on_the_results": {"notes": ["Through its 5 Se and 1 F, Hf shares edges with 4 Hf. That count leaves out K.", "The relaxed crystal is itself among the listed phases, one built by analogy with a form of KZrSe₂F.", "No moments survive from a start with parallel spins.", "The band gap is direct, at Γ."], "on_the_method": {"known_error": "On compounds with a large volume per atom in our tests, it missed measured formation enthalpies by 0.06 eV per atom and volumes by 1.7% on average. Its competing phases and elements may have used any of our builds. Put on one zero, their energies agreed within 0.13 meV per atom in nine of ten, but about one magnetic run in fifty ended in another state."}}, "run_times": {"relaxation_and_ground_state": ["The learned potential PET-MAD, first guess at the structure, which DFT may not use (10 atoms): 10 s on 4 vCPUs (AMD EPYC).", "r²SCAN+rVV10 single point, 2 runs (10 atoms): 5 s (30 k-points) and 10 s (36 k-points, spin-polarised) on 4 vCPUs (AMD EPYC).", "r²SCAN+rVV10 single point (10 atoms, 160 k-points): 10 s on 16 vCPUs (AMD EPYC).", "r²SCAN+rVV10 relaxation (10 atoms, 36 k-points, 5 steps): 11 s on 16 vCPUs (AMD EPYC).", "r²SCAN+rVV10 single point with band energies (10 atoms, 36 k-points, bands at 108 k-points): 11 s on 16 vCPUs (AMD EPYC).", "r²SCAN+rVV10 single point with band energies (10 atoms, 36 k-points, bands at 22 k-points): 15 s on 4 vCPUs (AMD EPYC).", "r²SCAN+rVV10+SOC single point with band energies (10 atoms, 30 k-points, bands at 12 k-points): 11 s on 16 vCPUs (AMD EPYC).", "Together these used 14 vCPU-minutes."]}}